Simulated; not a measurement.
{"formula": "MnFeZn2", "space_group": "I4/mmm", "property": "optical response and colour of a metal", "method": {"name": "r²SCAN", "program": "dft", "known_error": "In our tests on 21 metals, its reflectance near 633 nm missed the measured one by 4 percentage points in the median, but by 19 to 28 in copper, TiN and AuAl₂, and in an earlier test by 38 in VN."}, "notes": ["The spectrum is that of independent particles, without local fields or spin–orbit coupling. The free electrons' damping isn't calculated, but taken as 0.1 eV. The transitions between bands are smeared by 0.1 eV, and their lifetimes, which would smooth peaks and dips, are left out.", "A reflectance is a flat surface's at normal incidence, and the colour is that of its mirror reflection in daylight. They and ε are means over polarisations. The film is free-standing and has that mean ε, and the sunlight is AM1.5G. The sphere is far smaller than the wavelength, and a value for a range is a mean over photon energy.", "These are the figures of the magnetic order that is given, and can change much with that order. The plasma energy and colour can be far off if the moments are false.", "The lowest plasmon is taken as the first energy at which ε₁ rises through zero with an ε₂ under 2, or under 5 if that zero is sharp. The strongest peak of energy loss can lie far higher. Over 8 eV ε₁ often grazes zero, so the plasmon can be many eV wide, and another zero could have counted. Its energy hasn't been tested against measurement.", "The remaining notes are on the crystal's structure and ground state.", "r²SCAN puts the magnetic metals Cr, Fe and Co too low in energy beside many of their compounds, so one that has been made can seem unstable, most of all where that element is among its competing phases.", "r²SCAN can give a metal moments that are too large, or that the real one lacks, and can choose the wrong order."], "structure": {"cell": {"a": 3.733, "c": 7.519}, "sites": [["Mn", "2a", 0, 0, 0], ["Fe", "2b", 0, 0, 0.5], ["Zn", "4d", 0, 0.5, 0.25]], "relaxed_in": "r²SCAN", "starting_structure": "a calculated one from the Alexandria database"}, "values": {"unscreened_plasma_energy_of_free_electrons_eV": 6.27, "least_unscreened_plasma_energy_over_polarisations_eV": 5.82, "polarisation_of_plasmon_and_onset": "along c", "lowest_plasmon_eV": 14.83, "interband_onset_eV": null, "reflectance_percent": {"450 nm": 48, "550 nm": 51, "633 nm": 53, "650 nm": 54}, "permittivity_at_633_nm": {"ε1": -2.9, "ε2": 15}, "interband_ε2": {"0.5 eV": 41, "0.75 eV": 24, "1 eV": 19, "1.25 eV": 16, "1.5 eV": 15, "2 eV": 14, "3 eV": 11, "5 eV": 7.8}, "plasmonic_quality_−ε1/ε2_at_633_nm": 0.2, "colour_CIELAB": {"L*": 77, "a*": 1, "b*": 4, "C*": 4}, "sunlight_absorbed_by_an_opaque_piece_percent": 38, "daylight_through_a_10_nm_film_percent": 31, "width_of_hyperbolic_range_eV": 0.0, "absorption_of_a_small_sphere_in_water_um2_per_um3": {"400 to 700 nm": 20, "700 to 1350 nm": 6.6}, "mean_interband_ε2_from_800_to_2500_nm": 22}, "ground_state": {"method": "r²SCAN", "program": "dft", "energy_above_hull_meV_per_atom": 24, "magnetic_order": "ferromagnetic"}, "notes_on_the_results": {"notes": ["The free electrons' plasma energy is 6.27 eV (5.8 across c and 7.1 along c). The plasmon is given for light polarised along c, where the crystal conducts best. That polarisation's ε₁ first rises through zero at 4.82 eV, but with an ε₂ of 6.7 that is too damped to count as a plasmon. The lowest zero that is sharp, or has little loss, is the plasmon at 14.83 eV.", "Up to 8 eV, the mean ε₂ of the transitions between bands has a local peak of 8.0 at 6.5 eV. For light polarised along c, the ε₂ of the transitions between bands is already over 1 at 0.3 eV, the lowest energy that is looked at, so no onset is given. A clear window, in which it stays under 1 just above the plasmon, is looked for only where the plasmon lies under 5 eV.", "At 633 nm, depending on the polarisation, it reflects 51% across c and 58% along c, a contrast of 7 points.", "The absorption of a small sphere of it in water has no strong, clear peak between 0.5 and 5 eV, but rises to 57 μm² per μm³ by 5 eV. The sphere's plasmon needs ε₁ near −3.5 and a small ε₂.", "From 4.08 eV to 4.81 eV, ε₁ is negative for one polarisation and positive for another, and that is the widest of several such stretches. But to count as hyperbolic it has to be larger in size than ε₂ in both, and no such range is 0.05 eV wide. Within that stretch it comes nearest at 4.32 eV, where ε is 0.87 + 8.3i across c and −1.3 + 7.0i along c."]}, "run_times": {"this_property": ["r²SCAN single point with independent-particle optics (4 atoms, 3,888 k-points, 972-point k-mesh for the optics, 60 bands, k·p interpolation between the k-points, spin-polarised): 51 s on 4 vCPUs (AMD EPYC)."]}}